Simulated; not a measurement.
{"formula": "InGaBr3", "space_group": "P2_1/c", "property": "Bader charges", "method": {"name": "r²SCAN+rVV10, with Bader's analysis of the density", "program": "our DFT code", "known_error": "In our tests on over 100 crystals, our DFT code's and VASP's mean charges of an element differed by 0.01 e in the median, and by about 0.3 e at most, in perchlorates, where our DFT code's match a calculation with all the electrons."}, "notes": ["A Bader charge is not an oxidation state: in a salt it's usually smaller, and in an alloy it also counts how the atoms share the space.", "Our own script averages the atoms' charges, and gives any maximum of the density on a bond between two like atoms of a non-metal or metalloid to those atoms.", "The remaining notes are on the crystal's structure and ground state.", "The gap of a halide in r²SCAN+rVV10 is typically 25 to 35% too narrow, by our tests."], "values": {"mean_charges_e": {"In": 0.76, "Ga": 0.97, "Br": -0.58}, "mean_basin_volumes_Å3": {"In": 30.6, "Ga": 15.7, "Br": 38.4}}, "structure": {"cell": {"a": 7.148, "b": 8.701, "c": 12.293, "beta": 122.23}, "sites": [["In", "4e", 0.1989, 0.1287, 0.2481], ["Ga", "4e", 0.1351, 0.5959, 0.0608], ["Br", "4e", 0.0483, 0.1784, 0.9269], ["Br", "4e", 0.331, 0.6881, 0.9665], ["Br", "4e", 0.3989, 0.507, 0.2731]], "relaxed_in": "r²SCAN+rVV10", "starting_structure": "a calculated one from the Open Quantum Materials Database"}, "ground_state": {"method": "r²SCAN+rVV10", "program": "our DFT code", "energy_above_hull_meV_per_atom": 0, "magnetic_order": "none"}, "run_times": {"this_property": ["Our DFT code, r²SCAN+rVV10 single point with Bader charges (20 atoms, 72 k-points): 16 s on 16 vCPUs (Intel Xeon)."]}}